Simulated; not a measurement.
{"formula": "W2CrAl", "space_group": "Immm", "property": "optical response and colour of a metal", "method": {"name": "r²SCAN", "program": "dft", "known_error": "In our tests on 21 metals, its reflectance near 633 nm missed the measured one by 4 percentage points in the median, but by 19 to 28 in copper, TiN and AuAl₂, and in an earlier test by 38 in VN."}, "notes": ["The spectrum is that of independent particles, without local fields or spin–orbit coupling. The free electrons' damping isn't calculated, but taken as 0.1 eV. The transitions between bands are smeared by 0.1 eV, and their lifetimes, which would smooth peaks and dips, are left out.", "A reflectance is a flat surface's at normal incidence, and the colour is that of its mirror reflection in daylight. They and ε are means over polarisations. The film is free-standing and has that mean ε, and the sunlight is AM1.5G. The sphere is far smaller than the wavelength, and a value for a range is a mean over photon energy.", "These are the figures of the magnetic order that is given, and can change much with that order. The plasma energy and colour can be far off if the moments are false.", "The lowest plasmon is taken as the first energy at which ε₁ rises through zero with an ε₂ under 2, or under 5 if that zero is sharp. The strongest peak of energy loss can lie far higher. Over 8 eV ε₁ often grazes zero, so the plasmon can be many eV wide, and another zero could have counted. Its energy hasn't been tested against measurement.", "The remaining notes are on the crystal's structure and ground state.", "r²SCAN puts the magnetic metals Cr, Fe and Co too low in energy beside many of their compounds, so one that has been made can seem unstable, most of all where that element is among its competing phases.", "r²SCAN can give a metal moments that are too large, or that the real one lacks, and can choose the wrong order."], "values": {"unscreened_plasma_energy_of_free_electrons_eV": 2.54, "least_unscreened_plasma_energy_over_polarisations_eV": 2.05, "polarisation_of_plasmon_and_onset": "along a", "lowest_plasmon_eV": 22.58, "interband_onset_eV": null, "reflectance_percent": {"450 nm": 56, "550 nm": 56, "633 nm": 56, "650 nm": 56}, "permittivity_at_633_nm": {"ε1": 15, "ε2": 31}, "interband_ε2": {"0.5 eV": 36, "0.75 eV": 31, "1 eV": 29, "1.25 eV": 30, "1.5 eV": 31, "2 eV": 31, "3 eV": 26, "5 eV": 14}, "colour_CIELAB": {"L*": 80, "a*": 0, "b*": 0, "C*": 0}, "sunlight_absorbed_by_an_opaque_piece_percent": 44, "daylight_through_a_10_nm_film_percent": 14, "width_of_hyperbolic_range_eV": 0.0, "absorption_of_a_small_sphere_in_water_um2_per_um3": {"400 to 700 nm": 8.0, "700 to 1350 nm": 2.9}, "mean_interband_ε2_from_800_to_2500_nm": 31}, "structure": {"cell": {"a": 3.144, "b": 4.322, "c": 8.655}, "sites": [["W", "4i", 0, 0, 0.2412], ["Cr", "2b", 0, 0.5, 0.5], ["Al", "2d", 0.5, 0, 0.5]], "relaxed_in": "r²SCAN", "starting_structure": "a calculated one from the Alexandria database"}, "ground_state": {"method": "r²SCAN", "program": "dft", "energy_above_hull_meV_per_atom": 104, "magnetic_order": "antiferromagnetic"}, "notes_on_the_results": {"notes": ["The free electrons' plasma energy is 2.54 eV (3.0 along a, 2.5 along b and 2.0 along c). The plasmon is given for light polarised along a, where the crystal conducts best. That polarisation's ε₁ first rises through zero at 0.59 eV, but with an ε₂ of 53 that is too damped to count as a plasmon. The lowest zero that is sharp, or has little loss, is the plasmon at 22.58 eV.", "For light polarised along a, the ε₂ of the transitions between bands is already over 1 at 0.3 eV, the lowest energy that is looked at, so no onset is given. A clear window, in which it stays under 1 just above the plasmon, is looked for only where the plasmon lies under 5 eV.", "At 633 nm, depending on the polarisation, it reflects 60% along a, 55% along b and 54% along c, a contrast of 6 points.", "The absorption of a small sphere of it in water has no strong, clear peak between 0.5 and 5 eV, but rises to 38 μm² per μm³ by 5 eV. The sphere's plasmon needs ε₁ near −3.5 and a small ε₂.", "From 3.49 eV to 4.21 eV, ε₁ is negative for one polarisation and positive for another, and that is the widest of several such stretches. But to count as hyperbolic it has to be larger in size than ε₂ in both, and no such range is 0.05 eV wide. Within that stretch it comes nearest at 3.68 eV, where ε is −0.79 + 19i along a, 2.5 + 20i along b and −2.6 + 20i along c."]}, "run_times": {"this_property": ["r²SCAN single point with independent-particle optics (8 atoms, 704 k-points, 352-point k-mesh for the optics, 113 bands, k·p interpolation between the k-points, spin-polarised): 82 s on 16 vCPUs (Intel Xeon)."]}}